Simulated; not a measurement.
{"formula": "Gd2Fe12P7", "space_group": "Pm", "property": "Mössbauer parameters", "of": {"nucleus": "155Gd"}, "method": {"name": "r²SCAN", "program": "dft", "known_error": "In our tests its isomer shifts missed 17 measured ones by 0.02 mm/s on average, of a range of 0.7."}, "notes": ["The parameters are for atoms at rest. Velocities are for the γ ray of 86.5 keV. The coupling is eQVzz, for the ground level's tabulated quadrupole moment Q of +1270 mb (Stone, IAEA, INDC(NDS)-0833, 2021). A site's number counts its element's sites in the structure's order.", "The isomer shift is against a source in SmPd₃, from the density at the nucleus by a straight line that is fitted to the measured shifts of 17 sites. Thirteen of those sites are in closely related silicides, and none is in an oxide. In our tests on three metals, Vzz was 0.4 to 1.6 times the measured one.", "Spin–orbit coupling is left out, which can move the gradients at and beside Gd. In our tests it moved some heavy elements' by next to nothing, and Bi's in Bi₂Se₃ by over half.", "The gradients are those of the magnetic state, whose order, uneven filling of the orbitals or slight distortion can give a site a gradient or an asymmetry that the structure's symmetry forbids.", "The remaining notes are on the crystal's structure and ground state.", "r²SCAN puts the magnetic metals Cr, Fe and Co too low in energy beside many of their compounds, so one that has been made can seem unstable, most of all where that element is among its competing phases.", "A non-collinear magnetic order, of which none was calculated, may be lower.", "r²SCAN can give a metal moments that are too large, or that the real one lacks, and can choose the wrong order."], "caution": "The crystal's structure or ground state is in some doubt; see the notes after the results.", "values": {"sites": {"Gd1": {"isomer_shift_mm_per_s": 0.53, "quadrupole_coupling_mm_per_s": -0.24, "Vzz_1e21_V_per_m2": -0.53, "asymmetry": 0.28, "Vzz_axis": "at 87° to its shortest bond (to P)"}, "Gd2": {"isomer_shift_mm_per_s": 0.52, "quadrupole_coupling_mm_per_s": -0.6, "Vzz_1e21_V_per_m2": -1.36, "asymmetry": 0.7, "Vzz_axis": "along b"}}, "mean_isomer_shift_mm_per_s": 0.53}, "structure": {"cell": {"a": 9.273, "b": 3.614, "c": 9.329, "beta": 119.34}, "sites": [["Gd", "1a", 0, 0, 0], ["Gd", "1b", 0.3318, 0.5, 0.669], ["Fe", "1a", 0.0873, 0, 0.382], ["Fe", "1a", 0.2951, 0, 0.9082], ["Fe", "1a", 0.3897, 0, 0.212], ["Fe", "1a", 0.6189, 0, 0.7087], ["Fe", "1a", 0.7789, 0, 0.1762], ["Fe", "1a", 0.8209, 0, 0.6092], ["Fe", "1b", 0.0493, 0.5, 0.7649], ["Fe", "1b", 0.2321, 0.5, 0.2849], ["Fe", "1b", 0.5552, 0.5, 0.1345], ["Fe", "1b", 0.5774, 0.5, 0.4675], ["Fe", "1b", 0.7088, 0.5, 0.9435], ["Fe", "1b", 0.8973, 0.5, 0.4322], ["P", "1a", 0.0816, 0, 0.6348], ["P", "1a", 0.375, 0, 0.4548], ["P", "1a", 0.5487, 0, 0.9268], ["P", "1a", 0.6709, 0, 0.3401], ["P", "1b", 0.2528, 0.5, 0.0334], ["P", "1b", 0.7945, 0.5, 0.75], ["P", "1b", 0.9412, 0.5, 0.2023]], "relaxed_in": "r²SCAN", "starting_structure": "a calculated one from the Materials Project"}, "ground_state": {"method": "r²SCAN", "program": "dft", "energy_above_hull_meV_per_atom": 40, "magnetic_order": "ferrimagnetic", "kind_of_order_is_decided_in_this_method": false}, "notes_on_the_results": {"notes": ["No hyperfine field is given, since in our tests at Eu and Gd its contact part was 3 to 8 times the whole measured field.", "The remaining notes are on the crystal's structure and ground state.", "The crystal's relaxation began in space group P-6 with 21 atoms in the primitive cell, and didn't keep that symmetry.", "The magnetic order is undecided, since the lowest states are too close to rank with confidence."]}, "run_times": {"this_property": ["r²SCAN single point with electric field gradients, 2 runs (21 atoms, spin-polarised): 4.4 min (320 k-points) and 9.5 min (704 k-points) on 16 vCPUs (AMD EPYC)."]}}